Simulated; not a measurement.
{"formula": "Sc(NO3)2(OH)·3H2O", "space_group": "P-1", "property": "band gap", "method": {"name": "HSE06, without phonons or spin–orbit coupling, but for the values that name the coupling", "program": "dft", "known_error": "In our tests on crystals of molecules or rare-gas atoms, HSE06's gap was 2 to 4.6 eV narrower than our G₀W₀'s and 3.8 narrower than one measured band gap, though 0.3 above one edge of absorption."}, "notes": ["The nitrate ion also absorbs light near 4.1 eV, by an excitation within the ion, which a band gap leaves out (in water at 303 nm: Holliman et al., 2017, Sci. Rep. 7, 11105).", "Coordinates of k are in the reciprocal axes of the conventional cell."], "structure": {"cell": {"a": 7.529, "b": 7.319, "c": 8.027, "alpha": 73.95, "beta": 90.89, "gamma": 64.27}, "sites": [["Sc", "2i", 0.1954, 0.3569, 0.1585], ["N", "2i", 0.1607, 0.0686, 0.754], ["N", "2i", 0.4905, 0.3986, 0.3194], ["H", "2i", 0.0066, 0.3118, 0.4555], ["H", "2i", 0.0536, 0.7716, 0.9663], ["H", "2i", 0.1007, 0.4428, 0.6582], ["H", "2i", 0.1671, 0.9703, 0.3135], ["H", "2i", 0.3626, 0.9438, 0.411], ["H", "2i", 0.3724, 0.2047, 0.8952], ["H", "2i", 0.45, 0.8026, 0.9891], ["O", "2i", 0.0138, 0.1235, 0.6424], ["O", "2i", 0.0048, 0.6661, 1.0013], ["O", "2i", 0.0136, 0.4196, 0.3543], ["O", "2i", 0.2028, 0.9185, 0.8924], ["O", "2i", 0.265, 0.0258, 0.3038], ["O", "2i", 0.2647, 0.1659, 0.7242], ["O", "2i", 0.3504, 0.5496, 0.2019], ["O", "2i", 0.3734, 0.5848, 0.6158], ["O", "2i", 0.4047, 0.2528, 0.9886], ["O", "2i", 0.4776, 0.2223, 0.3648]], "relaxed_in": "r²SCAN+rVV10", "starting_structure": "a measured one from the Crystallography Open Database"}, "values": {"band_gap_eV": 5.6, "gap_type": "indirect", "valence_top_at": "zone-boundary point k = (0, 0, 0.5)", "conduction_bottom_at": "zone-boundary point k = (0.5, 0.5, 0)", "least_direct_gap_eV": 5.65, "least_direct_gap_at": "zone-boundary point k = (0.5, 0.5, 0)", "band_gap_with_spin_orbit_eV": 5.6}, "ground_state": {"method": "r²SCAN+rVV10", "program": "dft", "energy_above_hull_meV_per_atom": 0, "band_gap_eV": 4.12, "magnetic_order": "none"}, "notes_on_the_results": {"notes": ["Spin–orbit coupling doesn't change the gap in r²SCAN on this structure, and so is taken not to change HSE06's.", "The remaining notes are on the crystal's structure and ground state.", "Its volume ends 6% smaller than in the measured structure from which it began. The calculation leaves out thermal and zero-point expansion."]}, "run_times": {"this_property": ["HSE06 single point with band energies (40 atoms, 18 k-points, bands at 8 k-points): 25 s on 16 vCPUs (AMD EPYC).", "r²SCAN single point, 2 runs (40 atoms): 10 s (36 k-points) and 15 s (120 k-points) on 16 vCPUs (AMD EPYC).", "r²SCAN single point with band energies, 3 runs (40 atoms, 36 k-points): from 14 s (bands at 45 k-points) to 19 s (bands at 131 k-points) on 16 vCPUs, summing to 48 s.", "r²SCAN+SOC single point with band energies (40 atoms, 36 k-points, with a search for the band edges over many further k-points): 23 s on 16 vCPUs (AMD EPYC).", "Together these used 32 vCPU-minutes.", "Of these, the runs added for a study of the band edges with spin–orbit coupling (methods run: r²SCAN, r²SCAN+SOC) used 26 vCPU-minutes.", "A calculation may also rest on runs that weren't added for it."]}}